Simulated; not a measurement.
{"formula": "Y2NiRu3", "space_group": "R-3m", "property": "plasma frequency and Fermi velocity", "method": {"name": "r²SCAN", "program": "The DFT code and BoltzTraP2 26.3.1", "known_error": "In our tests on 28 metals, its plasma frequencies missed the measured ones by 13% in the median and were mostly too high, most of all in the magnets Fe and FeSn, at 1.7 and 2.6 times the measured."}, "notes": ["BoltzTraP2 interpolated the bands from 4237 irreducible k-points. The sums over the Fermi surface are at 300 K, without spin–orbit coupling. The plasma frequency is Drude's, unscreened. All electrons are taken to have one mean free path λ, which isn't calculated. Correlations that make electrons heavier are left out."], "structure": {"cell": {"a": 5.214, "c": 12.998}, "sites": [["Y", "6c", 0, 0, 0.377], ["Ni", "3a", 0, 0, 0], ["Ru", "9d", 0.5, 0, 0.5]], "relaxed_in": "r²SCAN", "starting_structure": "a calculated one from the Materials Project"}, "values": {"plasma_frequency_eV": 3.45, "rms_fermi_velocity_1e5_m_per_s": 4.08, "resistivity_times_mean_free_path_1e-16_ohm_m2": 18.8, "lowest_plasma_frequency_eV": 1.54, "highest_plasma_frequency_eV": 4.08, "resistivity_times_mean_free_path_along_best_axis_1e-16_ohm_m2": 13.6, "resistivity_times_mean_free_path_along_worst_axis_1e-16_ohm_m2": 79.7}, "ground_state": {"method": "r²SCAN", "program": "dft", "energy_above_hull_meV_per_atom": 0, "magnetic_order": "none"}, "notes_on_the_results": {"notes": ["The plasma frequency is 4.08 eV in the ab plane and 1.54 along c, with a root mean square of 3.45. On their own k-mesh, these sums have 0.46 states per eV and atom at the Fermi level.", "The resistivity times λ is 13.6 × 10⁻¹⁶ Ω m² in the ab plane and 79.7 along c, with a harmonic mean of 18.8."]}, "run_times": {"this_property": ["r²SCAN single point with band energies, 6 runs (6 atoms, 432 k-points): from 11 s (bands at 85 k-points) to 24 s (bands at 320 k-points) on 4 vCPUs (AMD EPYC), summing to 2.0 min.", "r²SCAN single point with band energies, 5 runs (6 atoms, 432 k-points): from 9 s (bands at 580 k-points) to 18 s (bands at 1,412 k-points) on 16 vCPUs (AMD EPYC), summing to 79 s.", "BoltzTraP2, band interpolation and Boltzmann transport, 4 runs (6 atoms, 8 bands): from 5 s (85 irreducible k-points) to 15 s (1,469 irreducible k-points) on 4 vCPUs (Intel Xeon), summing to 32 s.", "BoltzTraP2, band interpolation and Boltzmann transport (6 atoms, 8 bands, 4,237 irreducible k-points): 66 s on 32 vCPUs (Intel Xeon).", "Together these used 66 vCPU-minutes."]}}